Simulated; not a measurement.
{"formula": "Ac3MnRe2N8", "space_group": "P-3m1", "property": "band gap", "method": {"name": "HSE06, without phonons or spin–orbit coupling", "program": "dft", "known_error": "In our tests HSE06 and r²SCAN disagreed on which magnets are half-metals, as on Co₂MnSi and Co₂FeSi, and we have no test of one spin's gap against measurement."}, "notes": ["HSE06 exaggerates a metal's splitting of the spins, and can make a half-metal of one that really has no such gap, or no moments.", "The calculation keeps the crystal's symmetry, so it could miss a gap that needs orbitals or charges to order, or atoms to pair.", "The remaining notes are on the crystal's structure and ground state.", "r²SCAN can give a metal moments that are too large, or that the real one lacks, and can choose the wrong order."], "caution": "The crystal's structure or ground state is in some doubt; see the notes after the results.", "structure": {"cell": {"a": 5.754, "c": 7.524}, "sites": [["Mn", "1a", 0, 0, 0], ["Ac", "1b", 0, 0, 0.5], ["Ac", "2d", "1/3", "2/3", 0.15], ["Re", "2d", "1/3", "2/3", 0.7088], ["N", "2d", "1/3", "2/3", 0.4697], ["N", "6i", 0.1658, 0.8342, 0.8079]], "relaxed_in": "r²SCAN", "starting_structure": "a calculated one from the Alexandria database"}, "values": {"band_gap_eV": 0.0, "gap_of_one_spin_eV": 2.64}, "ground_state": {"method": "r²SCAN", "program": "dft", "energy_above_hull_meV_per_atom": 1, "band_gap_eV": 0.0, "band_gap_with_spin_orbit_eV": 0.0, "magnetic_order": "ferromagnetic"}, "notes_on_the_results": {"notes": ["It is a half-metal in HSE06: the majority spin has a gap of 2.64 eV, with the Fermi level about 2.3 eV above the gap's lower edge.", "In r²SCAN it is a half-metal too.", "The remaining notes are on the crystal's structure and ground state.", "The Mn ions lie on a symmetry axis and, by a rough count from the net moment, may have their d level partly filled. Uniform strains that split it led to no clearly lower state, but no run started from a Jahn–Teller distortion that alternates from ion to ion. So r²SCAN could have missed a gap that needs such a distortion, or an order of the orbitals or charges.", "The ground state's Fermi level lies about 0.5 eV above a gap of about 0.7 eV, with 1 electron between them for every 14 atoms."]}, "run_times": {"this_property": ["HSE06 single point with band energies, 2 runs (14 atoms, 72 k-points, bands at 3 k-points, spin-polarised): 1.9 to 2.2 min each on 32 vCPUs (Intel Xeon).", "PBEsol+U single point, 2 runs (14 atoms, 18 k-points, spin-polarised): 15 to 19 s each on 4 vCPUs (Intel Xeon).", "PBEsol+U search for the lowest filling of the orbitals (14 atoms, 18 k-points, spin-polarised, light settings): 3.0 min on 4 vCPUs (Intel Xeon).", "Together these used 2.4 vCPU-hours."]}}